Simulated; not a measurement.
{"formula": "TlIn2NpI6", "space_group": "R3", "property": "band gap", "method": {"name": "HSE06, without phonons or spin–orbit coupling", "program": "dft", "known_error": "We have no test on such magnets, and in our tests on four magnetic dioxides of actinides HSE06 missed the measured gap by 0.3 eV on average."}, "notes": ["The least direct gap is taken within one spin.", "Spin–orbit coupling, which is left out, splits a partly filled f shell, and may change this gap markedly.", "Coordinates of k are in the reciprocal axes of the conventional cell.", "The remaining notes are on the crystal's structure and ground state.", "A partly filled 5f shell has several states in r²SCAN, and a calculation can end in one that is up to 0.1 eV per atom above the lowest, with another gap and another ranking of the magnetic orders.", "The ground state's moments on neptunium are the spins alone, without the orbital moments that spin–orbit coupling brings. The real moments on neptunium, and their order, may be quite different, or they may vanish.", "r²SCAN puts the filled 5f levels of neptunium too high and the empty ones too low, so the real gap may be much wider than r²SCAN's, as it was by 1.5 to 2 eV in our tests of three dioxides.", "r²SCAN+rVV10 can choose the wrong magnetic order, or give one to a crystal that really has none."], "caution": "The crystal's structure or ground state is in some doubt; see the notes after the results.", "values": {"band_gap_eV": 2.88, "gap_type": "indirect", "valence_top_at": "Γ", "conduction_bottom_at": "zone-boundary point k = (0.5, 0, 0.5)", "least_direct_gap_eV": 3.04, "least_direct_gap_at": "Γ", "band_gap_with_spin_orbit_eV": null}, "structure": {"cell": {"a": 8.602, "c": 21.299}, "sites": [["Tl", "3a", 0, 0, 0], ["In", "3a", 0, 0, 0.2022], ["In", "3a", 0, 0, 0.7219], ["Np", "3a", 0, 0, 0.5156], ["I", "9b", -0.0111, 0.7121, 0.6087], ["I", "9b", 0.0606, 0.3432, 0.1025]], "relaxed_in": "r²SCAN+rVV10", "starting_structure": "a calculated one from the Alexandria database"}, "ground_state": {"method": "r²SCAN+rVV10", "program": "dft", "energy_above_hull_meV_per_atom": 69, "band_gap_eV": 1.78, "band_gap_with_spin_orbit_eV": 1.74, "magnetic_order": "ferromagnetic", "kind_of_order_is_decided_in_this_method": false}, "notes_on_the_results": {"notes": ["Both edges belong to the majority spin.", "HSE06 with spin–orbit coupling isn't set up here for magnets. The change that the coupling makes in r²SCAN+rVV10 would leave a gap of 2.84 eV, but what it does to this partly filled shell there needn't hold in HSE06.", "The remaining notes are on the crystal's structure and ground state.", "The crystal's relaxation moved far from the starting structure.", "The magnetic order is undecided, since the lowest states are too close to rank with confidence. The spins lie 8.6 Å or more apart and hardly couple, so they would be paramagnetic at all but the lowest temperatures.", "The gap depends on the order: in r²SCAN+rVV10 and on the same k-points, another state, with opposed spins and no net moment, has a gap that is 0.08 eV wider."]}, "run_times": {"this_property": ["HSE06 single point with band energies, 2 runs (10 atoms, 16 k-points, bands at 4 k-points, spin-polarised): 3.7 to 4.0 min each on 16 vCPUs (Intel Xeon).", "PBEsol+U single point, 3 runs (10 atoms, 9 k-points, spin-polarised): 22 to 88 s each on 4 vCPUs (Intel Xeon), summing to 3.1 min.", "PBEsol+U search for the lowest filling of the orbitals (10 atoms, 9 k-points, spin-polarised, light settings): 3.7 min on 4 vCPUs (Intel Xeon).", "Together these used 2.5 vCPU-hours."]}}